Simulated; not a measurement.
{"guest": "S", "face": "δ-Ni₂Si(100)", "about": "S in place of Ni, from the face inwards. That bears on whether it gathers at the face of a growing film of Ni2Si, or is buried in it. The face was cut from the crystal with a = 5.02, b = 3.71, c = 7.04 Å, with Ni outermost.", "method": "Plane-wave PAW DFT in VASP 6.6.1, with its usual datasets at 450 eV. rev-vdW-DF2 made the structures, from the proposals of the learned potential PET-MAD. RPBE, BEEF-vdW and r²SCAN+rVV10 are single points on those, with all lengths scaled to each one's own lattice. The face is an ideal one, in a small cell with no other defect, and energies are electronic unless they say otherwise. The slab is Ni40Si20, 11.9 Å thick with its lowest 24 atoms held, in a cell of 0.52 nm² by 25.6 Å. Its k-mesh is 3×3 for structures and 4×5 shifted for energies, which are extrapolated from a Gaussian smearing of 0.2 eV, and have a dipole correction. The slab's runs have no spin, and each state was tested for a magnet from one start in rev-vdW-DF2. As the clean slab relaxed, an atom moved by 0.44 Å from the ideal cut. Against rev-vdW-DF2's, lengths are +1.2% in RPBE, +0.7% in BEEF-vdW, -0.9% in r²SCAN+rVV10. The guest is counted from H2S less H2, in the gas, and the atom that it replaces from ferromagnetic solid Ni, which needn't be in equilibrium with this compound.", "search": "One Ni atom was replaced in each of 4 of its planes, which belong to 2 unlike sublattices. Energies are compared within each. At each site, PET-MAD relaxed 32 starts up to 1.5 Å off the site, and DFT the lowest one or two that stayed within 2.4 Å of it and left the other atoms on theirs. Any structure in which whole planes of the film had slid was set aside, even if lower, since these values are for the unfaulted film. The guest may be lower between the atoms, on top of the face, or where a neighbour has filled the site, none of which is sought here, and nor is any barrier.", "known_errors": ["Our check against measurements, mostly quoted ones, had only lone atoms in pure metals, with no halogen and only two on a lattice site. It added the interstitials' zero-point energies. For the deepest H's energy against the enthalpy of solution in the bulk, in 14 cases (H), rev-vdW-DF2 was off by a mean 0.11 eV (24% of their mean size), and by 21% in the changes between them, which met our mark. The first figure is 42% in RPBE, 52% in BEEF-vdW and 23% in r²SCAN+rVV10. For the face's state against the deepest, beside the enthalpy of segregation, in 15 cases (C, S, Si and H), rev-vdW-DF2 was off by a mean 0.29 eV (23% of their mean size), and by 56% in the changes between them, which missed our mark. The first figure is 25% in RPBE, 25% in BEEF-vdW and 30% in r²SCAN+rVV10. Those on a lattice site were off by 0.70 eV (50%) and 0.75 eV (79%), against measurements that we had marked beforehand as weak.", "In random samples, the differences between a case's states and tops moved by a mean 0.01 eV (1% of their mean size) and at most 0.10 eV, in 174 cases, with two more k-points each way in rev-vdW-DF2. Lone atoms' formation energies then moved by a mean 0.01 eV (1% of their mean size) and at most 0.14 eV, in 171 cases. The Bader charges' grid wasn't tested.", "Our DFT code, a second code with its own datasets, differed on the energies between states and tops by a mean 0.02 eV (1% of their mean size) and at most 0.14 eV, in 122 cases, and in r²SCAN+rVV10 by a mean 0.02 eV (1% of their mean size) and at most 0.15 eV, in 122 cases. It didn't repeat the formation energies.", "On lattice sites, a larger slab moved those differences in rev-vdW-DF2 by a mean 0.11 eV (13% of their mean size) and at most 0.53 eV, in 18 cases, and the formation energies by a mean 0.09 eV (5% of their mean size) and at most 0.59 eV, in 20 cases.", "Between the atoms, a larger slab moved those differences in rev-vdW-DF2 by a mean 0.08 eV (4% of their mean size) and at most 0.37 eV, in 9 cases, and the formation energies by a mean 0.05 eV (4% of their mean size) and at most 0.20 eV, in 9 cases.", "With three times the starts, on the same potential, 1 of 119 states and 1 of 15 tops were new or over 0.05 eV lower."], "sites": [{"site_under_the_outermost_atoms_Å": 0.0, "sublattice": "A", "the_guest_lies": "beside or over the vacancy, rather than in it", "formation_energy_eV": {"rev-vdW-DF2": -0.87, "RPBE": -0.37, "BEEF-vdW": -0.68, "r²SCAN+rVV10": -0.87, "range": "0.50 eV, 72% of their mean size", "signs": "agree"}, "energy_over_that_at_4.4_Å_eV": {"rev-vdW-DF2": -3.59, "RPBE": -3.66, "BEEF-vdW": -3.76, "r²SCAN+rVV10": -4.13, "range": "0.54 eV, 14% of their mean size", "signs": "agree"}, "in_rev-vdW-DF2": {"move_off_the_site_Å": 2.08, "height_over_the_clean_face's_outermost_atoms_Å": 0.95, "nearest_neighbours_Å": {"Ni": [2.18, 2.34], "Si": [2.19]}, "bader_charge_e": -0.79, "largest_move_of_a_film_atom_Å": 0.33, "it_and_its_neighbours_Å": "S 0.00 0.00 0.95; Ni -0.96 1.74 0.04; Si 1.18 0.57 -0.80; Ni -0.88 -0.52 -1.16"}}, {"site_under_the_outermost_atoms_Å": 0.7, "sublattice": "B", "the_guest_lies": "beside or over the vacancy, rather than in it", "formation_energy_eV": {"rev-vdW-DF2": -0.16, "RPBE": 0.38, "BEEF-vdW": 0.03, "r²SCAN+rVV10": -0.09, "range": "0.54 eV, 327% of their mean size", "signs": "differ"}, "energy_over_that_at_3.8_Å_eV": {"rev-vdW-DF2": -1.83, "RPBE": -1.96, "BEEF-vdW": -2.06, "r²SCAN+rVV10": -1.99, "range": "0.23 eV, 12% of their mean size", "signs": "agree"}, "in_rev-vdW-DF2": {"move_off_the_site_Å": 2.07, "height_over_the_clean_face's_outermost_atoms_Å": 0.43, "nearest_neighbours_Å": {"Si": [2.18], "Ni": [2.26, 2.38]}, "bader_charge_e": -0.83, "largest_move_of_a_film_atom_Å": 0.36, "it_and_its_neighbours_Å": "S 0.00 0.00 0.43; Si -1.44 -0.87 -0.96; Ni 0.71 -1.88 -0.59; Ni 0.65 0.31 -1.84"}}, {"site_under_the_outermost_atoms_Å": 3.8, "sublattice": "B", "the_guest_lies": "beside or over the vacancy, rather than in it", "formation_energy_eV": {"rev-vdW-DF2": 1.66, "RPBE": 2.34, "BEEF-vdW": 2.09, "r²SCAN+rVV10": 1.91, "range": "0.68 eV, 34% of their mean size", "signs": "agree"}, "in_rev-vdW-DF2": {"move_off_the_site_Å": 1.85, "height_over_the_clean_face's_outermost_atoms_Å": -1.93, "nearest_neighbours_Å": {"Ni": [2.15, 2.21, 2.21, 2.31, 2.31], "Si": [2.42]}, "bader_charge_e": -0.72, "largest_move_of_a_film_atom_Å": 1.04, "it_and_its_neighbours_Å": "S 0.00 0.00 -1.93; Ni 1.90 1.00 -1.95; Ni -1.74 1.28 -2.40; Ni 0.08 -2.16 -2.40; Ni 1.54 -1.09 -0.59; Ni -0.03 1.89 -0.60; Si -0.56 -0.30 0.41"}}, {"site_under_the_outermost_atoms_Å": 4.4, "sublattice": "A", "the_guest_lies": "in the site", "formation_energy_eV": {"rev-vdW-DF2": 2.72, "RPBE": 3.3, "BEEF-vdW": 3.08, "r²SCAN+rVV10": 3.26, "range": "0.58 eV, 19% of their mean size", "signs": "agree"}, "in_rev-vdW-DF2": {"move_off_the_site_Å": 0.61, "height_over_the_clean_face's_outermost_atoms_Å": -3.82, "nearest_neighbours_Å": {"Ni": [2.22, 2.27, 2.32, 2.32], "Si": [2.52, 2.52, 2.67]}, "bader_charge_e": -0.64, "largest_move_of_a_film_atom_Å": 0.43, "it_and_its_neighbours_Å": "S 0.00 0.00 -3.82; Ni -0.45 -0.23 -1.66; Ni -2.01 -1.06 -3.70; Ni 1.84 -1.07 -2.90; Ni 0.15 2.13 -2.90; Si -0.17 -2.33 -2.89; Si -2.02 1.17 -2.89; Si 2.31 1.22 -3.30"}}], "doubts": ["Some of these results are doubtful; see the notes after them."], "notes_on_the_results": {"doubts": ["The clean slab may be a magnet, as its test with spin gave no usable energy.", "The state at 0.0 Å may be a magnet, as its test with spin gave no usable energy.", "The state at 0.0 Å isn't the lowest that was found. A structure with the guest over 2.4 Å from the site lies 0.18 eV lower, in rev-vdW-DF2 on the structures' mesh, and such structures weren't sought for themselves.", "The state at 0.7 Å may be a magnet, as its test with spin gave no usable energy.", "The state at 0.7 Å isn't the lowest that was found. A structure with the guest over 2.4 Å from the site lies 0.69 eV lower, in rev-vdW-DF2 on the structures' mesh, and such structures weren't sought for themselves."]}, "run_times": ["rev-vdW-DF2 single points on a crystal at several volumes in VASP, 2 runs (1 to 12 atoms): 356 to 1,033 s each on 16 vCPUs (AMD EPYC).", "RPBE single points on a crystal at several volumes in VASP, 2 runs (1 to 12 atoms): 41 to 621 s each on 16 vCPUs (AMD EPYC).", "BEEF-vdW single points on a crystal at several volumes in VASP, 2 runs (1 to 12 atoms): 380 to 1,097 s each on 16 vCPUs (AMD EPYC).", "r²SCAN+rVV10 single points on a crystal at several volumes in VASP, 2 runs (1 to 12 atoms): 106 to 1,146 s each on 16 vCPUs (AMD EPYC).", "a search with the learned potential PET-MAD, 5 runs (60 atoms): 49 to 119 s each on 16 vCPUs (AMD EPYC, Intel Xeon).", "rev-vdW-DF2 relaxation of a slab in VASP, with the learned potential PET-MAD choosing the steps, 10 runs (60 atoms): 438 to 1,276 s each on 16 vCPUs (AMD EPYC, Intel Xeon).", "rev-vdW-DF2 single point on a slab in VASP, with Bader's charges by critic2, 6 runs (60 atoms): 460 to 1,439 s each on 16 vCPUs (AMD EPYC, Intel Xeon).", "RPBE, BEEF-vdW and r²SCAN+rVV10 single points on a slab in VASP, 5 runs (60 atoms): 2,424 to 3,356 s each on 16 vCPUs (AMD EPYC, Intel Xeon).", "rev-vdW-DF2 test for spin in VASP, 5 runs (60 atoms): 5,547 to 7,222 s each on 16 vCPUs (AMD EPYC).", "rev-vdW-DF2 relaxation of a molecule, and its single points in four functionals, in VASP, 2 runs (2 to 3 atoms): 132 to 206 s each on 16 vCPUs (AMD EPYC)."]}